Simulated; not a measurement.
{"material": "Ru(0001) on GeO₂(110) (rutile structure)", "family": "metal films on oxides and halides", "design": {"metal": "Ru(0001)", "substrate": "r-GeO2(110)"}, "interface": "Ru(0001) on GeO₂(110) (rutile structure)", "metal_structure": "hcp", "model": "A clean film on a clean face, at 0 K. It is strained to a common cell with at least six of its atoms to a layer, and never to a smaller one or a multiple of that, even where the two lattices match, so it usually meets the face at many different sites. The work of adhesion is the work to part them, or twice the metal's surface energy if that is less. The contact angle follows from it by the Young–Dupré equation.", "method": "r²SCAN+rVV10 with PAW at 450 eV, in the DFT code. The learned potential PET-MAD searched for the face's reconstruction and the film's placing, and DFT relaxed the lowest that it found, with the ceramic's lower half held and the film's outer layers rigid. There is no dipole correction. The ceramic's surface energy is the mean for slabs of six and of seven layers, which give 1.44 and 1.45 J/m², by r²SCAN+rVV10, with its own PAW datasets and a smooth cutoff centred on 540 eV. Those two had every atom free, 0.05 eV of smearing and a dipole correction. The metal's surface energy is for the film's own strain, by r²SCAN+rVV10, with its own PAW datasets and a smooth cutoff centred on 450 eV. The crystal was strained in the plane as the film is, and its planes' spacing was relaxed. A slab of eight such planes, with one cell in the plane and so no room to reconstruct, was relaxed, and counted from that crystal. With no strain that method gives 3.24 J/m², against 3.24 at 450 eV in the DFT code. Each material's crystal, the ceramic's surface energy and an insulator's band edges were calculated once beforehand, and aren't among this design's timed runs. The crystals and edges are from the DFT code.", "check_against_measurements": {"summary": "The work of adhesion was compared with published wetting, mostly read at second hand (Harding 1970, Ogino 1973, Li 1992, Gladkikh 2015, and others). Nearly all is of liquid drops, whose works were divided by 0.78, the median ratio of the liquids' measured tensions to the calculated surface energies. On 46 pairs, changes were 0.73 J/m² off, against 0.84 for predicting none, but changes of substrate alone were no better than predicting none, and Fe, Co and Ni on silica came out about 1 J/m² too low. So the least change is supported only for a change of metal. A single contact angle, fitted to all pairs, does better, at 0.60. Pairs that reacted in the laboratory were left out, though some are allowed here, such as Ti on MgO. The angle was not scored, and the height and the barrier are unchecked. Three pairs that were found later, on Y₂O₃ and BaTiO₃, were missed by 0.4 to 0.6 J/m², and leave those figures nearly as they are. Only 16 of the listed crystals were compared, so the rest are unchecked, as are films of Sb, Bi and compounds.", "properties": {"work of adhesion": {"bar": "missed, with an error in a change of 0.73 J/m² where at most 0.45 was allowed, and 73% of signs right where 80% were needed", "least_change_taken_as_resolved": "0.8 J/m²"}}, "failed": {"a work of adhesion's change between two substrates": "an error in a change of 0.68 J/m², against a bar of 0.45 and 0.60 for predicting no change"}}, "caution": "Some of these results are doubtful; see the notes after them.", "work_of_adhesion_J_per_m2": 1.69, "work_to_part_J_per_m2": 1.69, "work_to_part_before_sides_relax_J_per_m2": 3.35, "work_to_part_by_PET_MAD_J_per_m2": 0.84, "given_back_as_sides_relax_J_per_m2": {"film": 0.04, "ceramic": 1.62}, "contact_angle_degrees": 118, "metal_surface_energy_J_per_m2": 3.2, "ceramic_surface_energy_mean_of_both_faces_J_per_m2": 1.44, "first_layer_above_highest_ceramic_atom_angstrom": 1.91, "first_layer_to_nearest_ceramic_atom": {"Ru–O": {"least_angstrom": 2.07, "mean_angstrom": 2.67, "film_atoms": 12, "film_atoms_near_the_least": 4, "near_means_within_angstrom": 0.35}, "Ru–Ge": {"least_angstrom": 2.51, "mean_angstrom": 3.25, "film_atoms": 12, "film_atoms_near_the_least": 2, "near_means_within_angstrom": 0.35}}, "in_the_top_angstrom_of_a_cell_of_the_bare_face": "1 O", "area_angstrom2": 71.4, "film_principal_strains": [-0.0152, -0.0404], "angle_as_laid_between_film_shortest_in_plane_bond_and_face_shortest_repeat_degrees": 23.4, "k_mesh": [4, 3, 1], "electron_barrier_with_HSE06_edges_eV": 1.17, "ceramic_HSE06_gap_on_its_mesh_eV": 3.82, "barrier_range_over_the_middle_atoms_eV": 2.46, "barrier_definition": "The bulk's HSE06 conduction edge, lined up on the electrostatic potential at the slab's middle atoms, less the slab's r²SCAN+rVV10 Fermi level. The range is the span of those atoms' line-ups. That span is between single sites of a thin, relaxed slab, and isn't the mean's error. In 173 test designs the innermost atoms alone moved the mean by at most about 0.25 eV.", "bulk_HSE06_and_r2SCAN_edges_seconds_on_16_CPUs": 10, "structure_relaxed_by_PET_MAD": {"cell_angstrom": [[-6.219, 2.869, 0.0], [-6.219, -8.606, 0.0], [0.0, 0.0, 28.194]], "elements": ["O", "O", "O", "O", "Ge", "Ge", "Ge", "Ge", "O", "O", "O", "O", "O", "O", "O", "O", "Ge", "Ge", "Ge", "Ge", "O", "O", "O", "O", "O", "O", "O", "O", "Ge", "Ge", "Ge", "Ge", "O", "O", "O", "O", "O", "O", "O", "O", "Ge", "Ge", "Ge", "Ge", "O", "O", "O", "O", "O", "O", "O", "O", "Ge", "Ge", "Ge", "Ge", "O", "O", "O", "O", "O", "O", "O", "O", "Ge", "Ge", "Ge", "Ge", "O", "O", "O", "O", "Ru", "Ru", "Ru", "Ru", "Ru", "Ru", "Ru", "Ru", "Ru", "Ru", "Ru", "Ru", "Ru", "Ru", "Ru", "Ru", "Ru", "Ru", "Ru", "Ru", "Ru", "Ru", "Ru", "Ru", "Ru", "Ru", "Ru", "Ru", "Ru", "Ru", "Ru", "Ru", "Ru", "Ru", "Ru", "Ru", "Ru", "Ru", "Ru", "Ru", "Ru", "Ru", "Ru", "Ru", "Ru", "Ru", "Ru", "Ru"], "positions_angstrom": [[-9.328, -5.738, 5.5], [-9.328, -2.87, 5.5], [-3.109, -0.001, 5.5], [-3.109, -2.87, 5.5], [-9.328, -4.304, 6.576], [-9.328, -1.435, 6.576], [-3.109, 1.434, 6.576], [-3.109, -1.435, 6.576], [-11.286, -4.303, 6.584], [-5.066, -4.303, 6.584], [-5.066, 1.434, 6.584], [-5.066, -1.435, 6.584], [-7.372, -4.303, 6.583], [-7.372, -1.435, 6.583], [-7.372, -7.172, 6.583], [-1.152, -1.435, 6.583], [-6.219, -5.738, 6.834], [-6.219, -2.869, 6.834], [-6.219, 2.868, 6.834], [-6.219, -0.0, 6.834], [-9.329, -5.738, 7.942], [-9.329, -2.869, 7.942], [-3.11, -0.0, 7.942], [-3.11, -2.869, 7.942], [-6.219, -5.737, 8.642], [-6.219, -2.869, 8.642], [-6.219, 2.868, 8.642], [-6.219, -0.0, 8.642], [-6.219, -4.303, 9.844], [-6.219, -1.434, 9.844], [-6.219, -7.172, 9.844], [-6.219, 1.434, 9.844], [-8.12, -4.303, 9.844], [-8.12, -1.434, 9.844], [-8.12, -7.172, 9.844], [-1.901, -1.434, 9.844], [-10.537, -4.303, 9.844], [-4.318, -4.303, 9.844], [-4.318, 1.434, 9.844], [-4.318, -1.434, 9.844], [-9.329, -5.737, 9.844], [-9.329, -2.869, 9.844], [-3.11, -0.0, 9.844], [-3.11, -2.869, 9.844], [-6.218, -5.738, 11.06], [-6.221, -2.874, 11.007], [-6.217, 2.873, 11.003], [-6.225, 0.002, 11.028], [-9.288, -5.737, 11.82], [-9.352, -2.873, 11.826], [-3.096, 0.001, 11.817], [-3.113, -2.868, 11.802], [-9.31, -4.307, 13.048], [-9.34, -1.423, 13.026], [-3.098, 1.42, 13.027], [-3.122, -1.433, 13.018], [-11.22, -4.263, 13.205], [-5.052, -4.348, 13.226], [-5.023, 1.379, 13.112], [-5.05, -1.38, 13.116], [-7.409, -4.35, 13.22], [-7.423, -1.368, 13.131], [-7.367, -7.156, 13.219], [-1.182, -1.469, 13.165], [-6.209, -5.747, 12.836], [-6.23, -2.823, 13.768], [-6.177, 2.832, 13.784], [-6.23, 0.009, 12.798], [-9.389, -5.812, 14.262], [-9.229, -2.811, 14.286], [-3.079, -0.035, 14.303], [-3.222, -2.825, 14.236], [-14.585, -6.043, 16.237], [-11.998, -6.3, 16.237], [-15.591, -3.584, 16.272], [-16.08, -8.274, 16.247], [-13.498, -8.463, 16.282], [-17.138, -5.832, 16.241], [-17.68, -10.381, 16.32], [-15.071, -10.686, 16.278], [-18.686, -7.987, 16.221], [-19.21, -12.514, 16.306], [-16.661, -12.729, 16.337], [-20.219, -10.145, 16.336], [-15.92, -6.724, 18.336], [-13.331, -6.946, 18.354], [-16.955, -4.33, 18.352], [-17.473, -8.845, 18.374], [-14.88, -9.113, 18.356], [-18.501, -6.455, 18.348], [-19.025, -11.021, 18.396], [-16.433, -11.244, 18.391], [-20.051, -8.614, 18.379], [-14.38, -4.57, 18.358], [-18.0, -13.424, 18.377], [-21.623, -10.782, 18.394], [-14.547, -6.07, 20.566], [-11.955, -6.309, 20.566], [-15.583, -3.679, 20.566], [-16.101, -8.221, 20.566], [-13.51, -8.46, 20.566], [-17.138, -5.831, 20.566], [-17.656, -10.373, 20.566], [-15.065, -10.612, 20.566], [-18.693, -7.982, 20.566], [-19.211, -12.524, 20.566], [-16.62, -12.763, 20.566], [-20.248, -10.134, 20.566], [-15.929, -6.707, 22.694], [-13.337, -6.946, 22.694], [-16.965, -4.317, 22.694], [-17.483, -8.859, 22.694], [-14.892, -9.098, 22.694], [-18.52, -6.468, 22.694], [-19.038, -11.01, 22.694], [-16.447, -11.249, 22.694], [-20.075, -8.62, 22.694], [-14.374, -4.556, 22.694], [-18.002, -13.401, 22.694], [-21.63, -10.771, 22.694]]}, "structure_relaxed_by_DFT": {"cell_angstrom": [[-6.219, 2.869, 0.0], [-6.219, -8.606, 0.0], [0.0, 0.0, 28.194]], "elements": ["O", "O", "O", "O", "Ge", "Ge", "Ge", "Ge", "O", "O", "O", "O", "O", "O", "O", "O", "Ge", "Ge", "Ge", "Ge", "O", "O", "O", "O", "O", "O", "O", "O", "Ge", "Ge", "Ge", "Ge", "O", "O", "O", "O", "O", "O", "O", "O", "Ge", "Ge", "Ge", "Ge", "O", "O", "O", "O", "O", "O", "O", "O", "Ge", "Ge", "Ge", "Ge", "O", "O", "O", "O", "O", "O", "O", "O", "Ge", "Ge", "Ge", "Ge", "O", "O", "O", "O", "Ru", "Ru", "Ru", "Ru", "Ru", "Ru", "Ru", "Ru", "Ru", "Ru", "Ru", "Ru", "Ru", "Ru", "Ru", "Ru", "Ru", "Ru", "Ru", "Ru", "Ru", "Ru", "Ru", "Ru", "Ru", "Ru", "Ru", "Ru", "Ru", "Ru", "Ru", "Ru", "Ru", "Ru", "Ru", "Ru", "Ru", "Ru", "Ru", "Ru", "Ru", "Ru", "Ru", "Ru", "Ru", "Ru", "Ru", "Ru"], "positions_angstrom": [[-9.328, -5.738, 5.5], [-9.328, -2.87, 5.5], [-3.109, -0.001, 5.5], [-3.109, -2.87, 5.5], [-9.328, -4.304, 6.576], [-9.328, -1.435, 6.576], [-3.109, 1.434, 6.576], [-3.109, -1.435, 6.576], [-11.286, -4.303, 6.584], [-5.066, -4.303, 6.584], [-5.066, 1.434, 6.584], [-5.066, -1.435, 6.584], [-7.372, -4.303, 6.583], [-7.372, -1.435, 6.583], [-7.372, -7.172, 6.583], [-1.152, -1.435, 6.583], [-6.219, -5.738, 6.834], [-6.219, -2.869, 6.834], [-6.219, 2.868, 6.834], [-6.219, -0.0, 6.834], [-9.329, -5.738, 7.942], [-9.329, -2.869, 7.942], [-3.11, -0.0, 7.942], [-3.11, -2.869, 7.942], [-6.219, -5.737, 8.642], [-6.219, -2.869, 8.642], [-6.219, 2.868, 8.642], [-6.219, -0.0, 8.642], [-6.219, -4.303, 9.844], [-6.219, -1.434, 9.844], [-6.219, -7.172, 9.844], [-6.219, 1.434, 9.844], [-8.12, -4.303, 9.844], [-8.12, -1.434, 9.844], [-8.12, -7.172, 9.844], [-1.901, -1.434, 9.844], [-10.537, -4.303, 9.844], [-4.318, -4.303, 9.844], [-4.318, 1.434, 9.844], [-4.318, -1.434, 9.844], [-9.329, -5.737, 9.844], [-9.329, -2.869, 9.844], [-3.11, 0.0, 9.844], [-3.11, -2.869, 9.844], [-6.22, -5.737, 11.058], [-6.22, -2.876, 11.019], [-6.219, 2.874, 11.016], [-6.229, 0.002, 11.014], [-9.269, -5.74, 11.79], [-9.348, -2.87, 11.8], [-3.071, 0.001, 11.794], [-3.113, -2.872, 11.779], [-9.306, -4.308, 13.003], [-9.333, -1.426, 12.995], [-3.088, 1.422, 12.994], [-3.111, -1.434, 12.981], [-11.209, -4.269, 13.15], [-5.038, -4.346, 13.226], [-5.002, 1.379, 13.034], [-5.033, -1.389, 13.053], [-7.408, -4.344, 13.198], [-7.424, -1.376, 13.079], [-7.366, -7.152, 13.232], [-1.177, -1.472, 13.125], [-6.205, -5.745, 12.843], [-6.226, -2.81, 13.674], [-6.15, 2.818, 13.677], [-6.219, 0.004, 12.785], [-9.383, -5.791, 14.212], [-9.252, -2.836, 14.249], [-3.104, -0.031, 14.263], [-3.17, -2.828, 14.2], [-14.609, -6.048, 16.178], [-12.023, -6.294, 16.133], [-15.619, -3.604, 16.205], [-16.106, -8.269, 16.186], [-13.53, -8.469, 16.173], [-17.144, -5.834, 16.131], [-17.692, -10.384, 16.191], [-15.078, -10.665, 16.204], [-18.701, -8.005, 16.129], [-19.24, -12.518, 16.185], [-16.669, -12.72, 16.21], [-20.253, -10.146, 16.211], [-15.948, -6.716, 18.254], [-13.349, -6.953, 18.25], [-16.983, -4.329, 18.256], [-17.494, -8.855, 18.275], [-14.894, -9.107, 18.267], [-18.525, -6.46, 18.223], [-19.046, -11.021, 18.244], [-16.458, -11.246, 18.264], [-20.07, -8.624, 18.27], [-14.384, -4.564, 18.272], [-18.016, -13.41, 18.252], [-21.645, -10.774, 18.278], [-14.565, -6.064, 20.425], [-11.974, -6.302, 20.425], [-15.602, -3.673, 20.425], [-16.12, -8.215, 20.425], [-13.528, -8.454, 20.425], [-17.156, -5.824, 20.425], [-17.675, -10.366, 20.425], [-15.083, -10.605, 20.425], [-18.711, -7.976, 20.425], [-19.229, -12.518, 20.425], [-16.638, -12.757, 20.425], [-20.266, -10.127, 20.425], [-15.947, -6.701, 22.553], [-13.356, -6.94, 22.553], [-16.984, -4.31, 22.553], [-17.502, -8.852, 22.553], [-14.91, -9.092, 22.553], [-18.538, -6.462, 22.553], [-19.057, -11.004, 22.553], [-16.465, -11.243, 22.553], [-20.093, -8.613, 22.553], [-14.392, -4.55, 22.553], [-18.02, -13.394, 22.553], [-21.648, -10.765, 22.553]]}, "notes_on_the_results": {"warnings": ["The film lies on a thinner slab than the surface energy is for, and wasn't tried on a thicker one.", "To fit the cell, the film's area is reduced by over 5%. The metal's surface energy is that strained film's. The comparison with measurements used unstrained ones, so it doesn't test this one.", "The work to part, the contact angle and any cap on the work of adhesion are the strained film's too. A thick film or a drop would shed the strain, and its values would need a less strained cell."]}, "run_times": ["search of a film's placings with PET-MAD (120 atoms): 75 s on 16 vCPUs (Intel Xeon).", "r²SCAN+rVV10 relaxation of a slab, 5 runs (48 to 120 atoms): 34 to 614 s each on 16 vCPUs (AMD EPYC).", "r²SCAN+rVV10 levels of a slab (120 atoms): 87 s on 16 vCPUs (AMD EPYC).", "r²SCAN+rVV10 relaxation of a metal's crystal and slab, 2 runs (8 atoms): 19 to 21 s each on 16 vCPUs (AMD EPYC)."]}